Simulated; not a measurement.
{"formula": "CaFeNiAs2", "space_group": "I-4m2", "property": "orbital make-up of the electronic states", "method": {"name": "r²SCAN, with Löwdin's projections of the states", "program": "our DFT code", "known_error": "In our tests on 61 crystals, our DFT code and VASP agreed within 0.05 eV on a centre and 1 point on a share nine times in ten, but another choice of orbitals often changes a share by 10 to 60% of itself, and typically moves a centre by 0.1 eV, or by 0.3 for an early metal's d and 0.7 for a metal's p."}, "notes": ["Our DFT code projects the states on free atoms' orbitals, made orthogonal by Löwdin's method, and our own script averages over energy, so counts and shares are approximate.", "A shell's centre is the mean energy of the middle 80% of its filled states, over all its element's atoms, and its marks are the means around their 10% and 90% points. Its count includes its share of the bonds, so a formally empty shell has one too.", "Energies are from the Fermi level, and states are counted down to −12 eV, or −17 for As 4s and As 4p. A shell may have gaps between its marks, so its centre is a mean and needn't be a level. Weight in a distant band can pull a mark far out, and the centre too.", "Densities of states are of both spins, and are converged to about 5%, except beside narrow peaks and in dips. Those at the Fermi level are averaged over about 0.1 eV, so beside a steep edge they take in its tail.", "The rest of the states lies in shells that aren't named, such as most elements' outer s, or in no orbital, as between the atoms. Most metals' empty p shells aren't projected on, so their neighbours' counts and shares take in part of that weight.", "The empty d shell of Ca is projected on for the shares, and not for the counts.", "The d shell of Ca is wide enough to take in part of the neighbours' states, so its weight at the Fermi level can be too high.", "The remaining notes are on the crystal's structure and ground state.", "r²SCAN puts the magnetic metals Cr, Fe and Co too low in energy beside many of their compounds, so one that has been made can seem unstable, most of all where that element is among its competing phases.", "r²SCAN can give a metal moments that are too large, or that the real one lacks, and can choose the wrong order."], "values": {"filled_shells": {"Fe 3d": {"electrons_per_atom": 6.8, "centre_eV": -2.79, "lower_mark_eV": -4.8, "upper_mark_eV": -0.7}, "Ni 3d": {"electrons_per_atom": 8.9, "centre_eV": -2.02, "lower_mark_eV": -3.8, "upper_mark_eV": -0.8}, "As 4s": {"electrons_per_atom": 1.7, "centre_eV": -11.89, "lower_mark_eV": -12.9, "upper_mark_eV": -7.3}, "As 4p": {"electrons_per_atom": 4.1, "centre_eV": -4.07, "lower_mark_eV": -5.9, "upper_mark_eV": -1.2}}, "states_at_the_fermi_level_per_eV_per_atom": 0.39, "mean_states_per_eV_per_atom_in_ranges_from_the_fermi_level": {"−1.5 to 0 eV": 0.78, "−0.3 to 0 eV": 0.5, "0 to 0.3 eV": 0.41, "0 to 1.5 eV": 0.55}, "shares_at_the_fermi_level_percent": {"Fe 3d": 30, "As 4p": 28, "Ni 3d": 24, "Ca 3d": 9, "As 4s": 2, "the rest": 7}, "states_at_the_fermi_level_per_eV_per_atom_of_its_element": {"Ca 3d": 0.18, "Fe 3d": 0.57, "Ni 3d": 0.46, "As 4s": 0.022, "As 4p": 0.27}}, "structure": {"cell": {"a": 3.988, "c": 10.929}, "sites": [["Ca", "2a", 0, 0, 0], ["Fe", "2c", 0, 0.5, 0.25], ["Ni", "2d", 0, 0.5, 0.75], ["As", "4e", 0, 0, 0.3647]], "relaxed_in": "r²SCAN", "starting_structure": "a calculated one from the Open Quantum Materials Database"}, "ground_state": {"method": "r²SCAN", "program": "our DFT code", "energy_above_hull_meV_per_atom": 12, "magnetic_order": "antiferromagnetic"}, "notes_on_the_results": {"notes": ["Within 1.5 eV of the Fermi level the density of states, per eV and atom and averaged over about 0.1 eV, is highest (1.40) at −1.10 eV. It stays above half of that from −1.28 to −0.78 eV. Within 1.5 eV of the Fermi level it is lowest (0.37) at +0.05 eV."]}, "run_times": {"this_property": ["Our DFT code, r²SCAN single point with density of states, 2 runs (10 atoms, 7×7×7 k-mesh, 2,028-point k-mesh for the density of states, spin-polarised): 1.8 to 2.0 min each on 16 vCPUs (AMD EPYC).", "Of these, the runs added for the analysis of the shells (methods run: r²SCAN) used 29 vCPU-minutes.", "Of these, the runs added for the analysis of the Fermi level (methods run: r²SCAN) used 32 vCPU-minutes.", "A calculation may also rest on runs that weren't added for it."]}}